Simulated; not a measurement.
{"formula": "SrCr3(BO3)4", "space_group": "R32", "property": "band gap", "method": {"name": "HSE06, without phonons or spin–orbit coupling", "program": "The DFT code, with its own PAW data", "known_error": "In our tests on 44 magnetic insulators of 3d metals, HSE06 missed the measured gap, mostly an edge of absorption, by 0.7 eV on average, and was usually too wide."}, "notes": ["HSE06 can hold up moments and open a false gap in a compound that is really a metal, as many with one d electron or a mixed valence are.", "The remaining notes are on the crystal's structure and ground state.", "r²SCAN+U can choose the wrong magnetic order, or give one to a crystal that really has none."], "caution": "The crystal's structure or ground state is in some doubt; see the notes after the results.", "values": {"band_gap_eV": 0.28, "gap_type": null, "least_direct_gap_eV": null, "sizes_of_the_largest_moments_within_atomic_spheres_μB": {"Cr": 2.49}}, "structure": {"cell": {"a": 9.523, "c": 7.535}, "sites": [["Sr", "3a", 0, 0, 0], ["Cr", "9d", 0.5546, 0, 0], ["B", "3b", 0, 0, 0.5], ["B", "9e", 0.4413, 0, 0.5], ["O", "9e", 0.5878, 0, 0.5], ["O", "9e", 0.8543, 0, 0.5], ["O", "18f", 0.0295, 0.2196, 0.1978]], "relaxed_in": "r²SCAN+U (U = 1 eV on Cr)", "starting_structure": "a calculated one from the Alexandria database"}, "ground_state": {"method": "r²SCAN+U", "program": "dft", "energy_above_hull_meV_per_atom": 56, "band_gap_eV": 0.0, "magnetic_order": "ferromagnetic"}, "notes_on_the_results": {"notes": ["By itself the majority spin has a gap of 0.28 eV, and the minority spin one of 4.00.", "The band edges were sought over the whole zone, but the least direct gap wasn't.", "HSE06's state is the lowest that the DFT code found in a search among other orbitals, spin states and valences, in the ground state's cell and magnetic order.", "It lies 0.8 meV per atom below the state that HSE06 reaches without a search, which has no gap.", "So the result hangs on a very small difference in energy.", "Atoms of Cr whose moments are alike in size in r²SCAN+U, at about 2.22 μB, have from 2.08 to 2.49 μB in it.", "Its electrons have less symmetry than the structure, which wasn't relaxed in that state.", "A distortion would probably widen the gap.", "The search can miss a lower state, and doesn't try orders of the charges or orbitals that need a larger cell.", "The gap is from a k-mesh of 100 points, and changes by under 1% on one of 294.", "The remaining notes are on the crystal's structure and ground state.", "The ground state's Fermi level lies about 0.3 eV below a gap of about 2.6 eV, with 1 hole between them for every 20 atoms. A functional without exact exchange, or a high symmetry, can spread out a carrier that the real crystal traps.", "The crystal comes out as a metal with its U, which suits insulators: a U favours moments, and an order of charges or orbitals that would open a gap can be missed."]}, "run_times": {"this_property": ["HSE06 single point (20 atoms, 100 k-points, spin-polarised): 1.9 min on 16 vCPUs (Intel Xeon).", "HSE06 search for a lower state of the electrons (20 atoms, 100 k-points, spin-polarised): 28 min on 16 vCPUs (Intel Xeon).", "HSE06 single point with a search for the band edges (20 atoms, 100 k-points, spin-polarised): 3.3 min on 16 vCPUs (Intel Xeon).", "HSE06 single point with a search for the band edges, on a denser k-mesh (20 atoms, 294 k-points, spin-polarised): 16 min on 16 vCPUs (Intel Xeon).", "Together these used 13 vCPU-hours."]}}